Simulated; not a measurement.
{"formula": "Pb3Bi2Te2Se4", "space_group": "R-3m", "property": "spin–orbit splittings at the band edges", "method": {"name": "r²SCAN with spin–orbit coupling", "program": "dft", "known_error": "In our tests on 11 semiconductors with no atom heavier than tellurium, r²SCAN's split-off energies were typically 5% under the measured ones (in Carrier and Wei, arXiv:cond-mat/0403409), while its gaps are usually too narrow, and its spin splittings have had only one test against measurement (Sakano et al., arXiv:1205.3005)."}, "notes": ["The bands, and so the gap, were made self-consistent with spin–orbit coupling, with no atom moved.", "The crystal has an inversion, which with time reversal keeps every level twofold, so no band's spins are split.", "Coordinates of k are in the reciprocal axes of the conventional cell.", "The remaining notes are on the crystal's structure and ground state.", "The ground state's two gaps alone don't show whether spin–orbit coupling has inverted the bands.", "Without spin–orbit coupling, the gap in r²SCAN+rVV10 of a compound of Pb, Bi or Po can be far wider than the real one, as it is in PbTe and Bi₂Te₃.", "With spin–orbit coupling a gap in r²SCAN+rVV10 is usually too narrow, unless the bands are inverted, so it needn't be nearer the real one than the gap without."], "caution": "Some of these results are doubtful; see the notes after them.", "values": {"r²SCAN_gap_without_the_coupling_eV": 0.61, "r²SCAN_gap_with_the_coupling_eV": 0.08, "valence_top_at": "zone-boundary point k = (0, 0, 1.5)", "conduction_bottom_at": "zone-boundary point k = (0, 0, 1.5)", "valence_spin_splitting_meV": 0, "valence_spin_splitting_coefficient_α_eV_Å": 0, "conduction_spin_splitting_meV": 0, "conduction_spin_splitting_coefficient_α_eV_Å": 0}, "structure": {"cell": {"a": 4.323, "c": 62.818}, "sites": [["Pb", "3a", 0, 0, 0], ["Pb", "6c", 0, 0, 0.2765], ["Bi", "6c", 0, 0, 0.4478], ["Te", "6c", 0, 0, 0.1912], ["Se", "6c", 0, 0, 0.085], ["Se", "6c", 0, 0, 0.3617]], "relaxed_in": "r²SCAN+rVV10", "starting_structure": "a calculated one, made by putting other elements into a structure from the Materials Project or the Crystallography Open Database and relaxing it with the learned potential PET-OMat"}, "ground_state": {"method": "r²SCAN+rVV10", "program": "dft", "energy_above_hull_meV_per_atom": 0, "magnetic_order": "none"}, "notes_on_the_results": {"notes": ["In so narrow a gap the coupling may have inverted the bands, which this calculation doesn't check.", "Without the coupling, neither edge is a threefold level that lies clear of the other bands, so no split-off energy is given."]}, "run_times": {"this_property": ["r²SCAN single point, 2 runs (11 atoms): 12 s (49 k-points) and 17 s (169 k-points) on 4 vCPUs (Intel Xeon).", "r²SCAN single point with band energies (11 atoms, 100 k-points, bands at 48 k-points): 10 s on 16 vCPUs (Intel Xeon).", "r²SCAN single point with band energies (11 atoms, 100 k-points, bands at 3 k-points): 16 s on 4 vCPUs (Intel Xeon).", "r²SCAN+SOC single point with band energies (11 atoms, 49 k-points, with a search for the band edges over many further k-points): 32 s on 16 vCPUs (Intel Xeon).", "Together these used 14 vCPU-minutes."]}}